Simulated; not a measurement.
{"formula": "Sr2NiIrGe2", "space_group": "Ibam", "property": "orbital make-up of the electronic states", "method": {"name": "r²SCAN+rVV10, with Löwdin's projections of the states", "program": "our DFT code", "known_error": "In our tests on 61 crystals, our DFT code and VASP agreed within 0.05 eV on a centre and 1 point on a share nine times in ten, but another choice of orbitals often changes a share by 10 to 60% of itself, and typically moves a centre by 0.1 eV, or by 0.3 for an early metal's d and 0.7 for a metal's p."}, "notes": ["Our DFT code projects the states on free atoms' orbitals, made orthogonal by Löwdin's method, and our own script averages over energy, so counts and shares are approximate.", "A shell's centre is the mean energy of the middle 80% of its filled states, over all its element's atoms, and its marks are the means around their 10% and 90% points. Its count includes its share of the bonds, so a formally empty shell has one too.", "Energies are from the Fermi level, and states are counted down to −12 eV, or −17 for Ge 4s and Ge 4p. A shell may have gaps between its marks, so its centre is a mean and needn't be a level. Weight in a distant band can pull a mark far out, and the centre too.", "Densities of states are of both spins, and are converged to about 5%, except beside narrow peaks and in dips. Those at the Fermi level are averaged over about 0.1 eV, so beside a steep edge they take in its tail.", "The rest of the states lies in shells that aren't named, such as most elements' outer s, or in no orbital, as between the atoms. Most metals' empty p shells aren't projected on, so their neighbours' counts and shares take in part of that weight.", "The empty d shell of Sr is projected on for the shares, and not for the counts.", "The d shell of Sr is wide enough to take in part of the neighbours' states, so its weight at the Fermi level can be too high.", "These states are calculated without spin–orbit coupling, which would split Ir 5d."], "values": {"filled_shells": {"Ni 3d": {"electrons_per_atom": 8.9, "centre_eV": -2.07, "lower_mark_eV": -3.6, "upper_mark_eV": -1.1}, "Ir 5d": {"electrons_per_atom": 8.2, "centre_eV": -3.22, "lower_mark_eV": -5.6, "upper_mark_eV": -1.3}, "Ge 4s": {"electrons_per_atom": 1.6, "centre_eV": -8.87, "lower_mark_eV": -10.4, "upper_mark_eV": -3.0}, "Ge 4p": {"electrons_per_atom": 3.3, "centre_eV": -3.16, "lower_mark_eV": -5.2, "upper_mark_eV": -0.7}}, "states_at_the_fermi_level_per_eV_per_atom": 0.44, "mean_states_per_eV_per_atom_in_ranges_from_the_fermi_level": {"−1.5 to 0 eV": 0.6, "−0.3 to 0 eV": 0.58, "0 to 0.3 eV": 0.36, "0 to 1.5 eV": 0.59}, "shares_at_the_fermi_level_percent": {"Sr 4d": 31, "Ge 4p": 21, "Ni 3d": 20, "Ir 5d": 12, "Ge 4s": 3, "the rest": 12}, "states_at_the_fermi_level_per_eV_per_atom_of_its_element": {"Sr 4d": 0.41, "Ni 3d": 0.54, "Ir 5d": 0.31, "Ge 4s": 0.043, "Ge 4p": 0.29}}, "structure": {"cell": {"a": 5.655, "b": 17.604, "c": 5.829}, "sites": [["Sr", "8j", 0.248, 0.3474, 0], ["Ni", "4a", 0, 0, 0.25], ["Ir", "4b", 0.5, 0, 0.25], ["Ge", "8j", 0.2387, 0.0743, 0]], "relaxed_in": "r²SCAN+rVV10", "starting_structure": "a calculated one from the Alexandria database"}, "ground_state": {"method": "r²SCAN+rVV10", "program": "our DFT code", "energy_above_hull_meV_per_atom": 32, "magnetic_order": "none"}, "notes_on_the_results": {"notes": ["Within 1.5 eV of the Fermi level the density of states, per eV and atom and averaged over about 0.1 eV, is highest (1.88) at the lower end of that range. Within 1.5 eV of the Fermi level it is lowest (0.21) at −0.85 eV."]}, "run_times": {"this_property": ["Our DFT code, r²SCAN+rVV10 single point with density of states, 2 runs (12 atoms, 7×7×7 k-mesh, 12×12×12 k-mesh for the density of states): 57 to 64 s each on 16 vCPUs (AMD EPYC).", "Of these, the runs added for the analysis of the shells (methods run: r²SCAN+rVV10) used 15 vCPU-minutes.", "Of these, the runs added for the analysis of the Fermi level (methods run: r²SCAN+rVV10) used 17 vCPU-minutes.", "A calculation may also rest on runs that weren't added for it."]}}